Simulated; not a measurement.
{"formula": "Y2NS", "space_group": "P6_3/mmc", "property": "relaxed structure and formation energy", "method": {"name": "r²SCAN", "program": "dft", "known_error": "On compounds other than oxides and halides in our tests, it missed measured formation enthalpies by 0.06 eV per atom and volumes by 1.6% on average. Its competing phases and elements may have used any of our builds. Put on one zero, their energies agreed within 0.13 meV per atom in nine of ten, but about one magnetic run in fifty ended in another state."}, "notes": ["A learned potential took the relaxation's first steps, and DFT finished it. No distortion of lower symmetry was looked for, except any that an order of spins or orbitals brings, so the crystal may be unstable against one.", "The hull is built from a list of measured and predicted phases of these elements, in the same method. Most of those were relaxed by a learned potential and then loosely by DFT, which in a few left the potential's cell as it was.", "In our tests the cohesive energies of 22 transition metals missed by 0.4 eV per atom on average, and a compound carries its elements' errors in proportion.", "The states at the Fermi level are averaged over about 0.1 eV.", "The formation energy is relative to hcp Y (ferromagnetic in r²SCAN, unlike the real metal; the moments lower that metal by about 40 meV per Y atom), N₂ molecules and orthorhombic S₈."], "caution": "Some of these results are doubtful; see the notes after them.", "values": {"formation_energy_eV_per_atom": -2.085, "energy_above_hull_meV_per_atom": 28, "cohesive_energy_eV_per_atom": 6.08, "band_gap_eV": 0.0, "states_at_fermi_level_per_eV_per_atom": 0.37, "unenhanced_sommerfeld_coefficient_mJ_per_K2_per_mol_of_atoms": 0.86, "density_g_per_cm3": 5.2, "volume_Å3_per_atom": 17.86, "magnetic_order": "none", "dimensions_of_bonding": 3, "is_polar": false, "nearest_neighbours_Å": {"Y–N": 2.46, "Y–S": 2.8}, "neighbours": {"Y": "3 N at 2.46 Å, 3 S at 2.80 Å and 9 Y (3 at 3.34 and 6 at 3.61 Å) [YN₃S₃ octahedron, angles 80 to 94°]", "N": "6 Y at 2.46 Å", "S": "6 Y at 2.80 Å"}, "lowest_mixture_of_other_formulas": [{"formula": "Y3N2S", "space_group": "P-3m1", "share_of_atoms": 0.75, "formation_energy_eV_per_atom": -2.062, "structure_is_from": "OQMD"}, {"formula": "YS", "space_group": "Fm-3m", "share_of_atoms": 0.25, "formation_energy_eV_per_atom": -2.264, "structure_is_from": "the Materials Project"}], "energy_above_that_mixture_meV_per_atom": 28}, "structure": {"cell": {"a": 3.608, "c": 12.674}, "sites": [["Y", "4f", "1/3", "2/3", 0.6028], ["N", "2a", 0, 0, 0], ["S", "2c", "1/3", "2/3", 0.25]], "relaxed_in": "r²SCAN", "before_relaxation": {"source": "a calculated one from the Open Quantum Materials Database", "space_group": "P6_3/mmc", "cell": {"a": 3.607, "c": 12.71}, "sites": [["Y", "4f", "1/3", "2/3", 0.6029], ["N", "2a", 0, 0, 0], ["S", "2c", "1/3", "2/3", 0.25]]}}, "notes_on_the_results": {"notes": ["Through its 3 N and 3 S, Y shares a face with 1 Y, edges with 9 Y, and corners with 9 Y (Y–N/S–Y 136 to 180°).", "Another structure of this formula, one from Alexandria in space group R-3m, lies 19 meV per atom below the crystal. That structure has a formation energy of −2.104 eV per atom and 17.7 Å³ per atom, and is listed with 4 atoms in its primitive cell. On its own mesh of k-points, that structure's gap is zero in r²SCAN.", "No lower state came from starting with parallel or opposed spins."]}, "run_times": {"relaxation_and_ground_state": ["The learned potential PET-MAD, first guess at the structure, which DFT may not use (8 atoms): 12 s on 4 vCPUs (Intel Xeon).", "r²SCAN single point, 9 runs (8 atoms): from 6 s (300 k-points, light settings) to 22 s (300 k-points, spin-polarised, light settings) on 4 vCPUs, summing to 1.9 min.", "r²SCAN single point, 2 runs (16 atoms, 150 k-points, spin-polarised, light settings): 7 to 10 s each on 16 vCPUs (AMD EPYC).", "r²SCAN relaxation (8 atoms, 363 k-points, 6 steps): 15 s on 4 vCPUs (AMD EPYC).", "r²SCAN relaxation (8 atoms, 784 k-points, 4 steps): 7 s on 16 vCPUs (AMD EPYC).", "r²SCAN single point with band energies (8 atoms, 363 k-points, bands at 148 k-points): 22 s on 4 vCPUs (Intel Xeon).", "Together these used 17 vCPU-minutes."]}}